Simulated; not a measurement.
{"property": "capture of carriers at a defect's level", "host": "4H-SiC", "formula": "SiC", "space_group": "P6_3mc", "defect": "F on a site of C next to Si on a site of C", "symbol": "F_C–Si_C", "level": "(+2/+1)", "lies_on": "the quasi-cubic site of C and the quasi-cubic site of C", "series": ["Capture at the levels of F_C–Si_C in 4H-SiC", "Capture at the (+2/+1) level of F_C in 4H-SiC, alone and with a neighbouring defect", "Capture at the (+2/+1) level of Si_C in 4H-SiC, alone and with a neighbouring defect"], "method": "Every value is calculated by DFT, and not measured, in our plane-wave PAW DFT code. Each is under its method's name: the screened hybrid HSE06; DD-r²SCAN, which is r²SCAN with a share of 1/ε∞ = 0.151 of unscreened exact exchange; the middle-range hybrid HISS; or plain r²SCAN, whose gap is too narrow. The cell has 160 sites, on r²SCAN's lattice, with a shifted 2×2×2 k-mesh and smooth cutoffs centred on 510 eV (HSE06 and HISS) and 570 eV (DD-r²SCAN and r²SCAN). Each charge's start came from a search of many sites, shapes and spins in r²SCAN and HSE06, on an earlier build. HSE06 relaxed those starts. To find two states that a downhill path joins, one charge's structure is then given the other charge and relaxed. Each method relaxed both states at those spins, and followed each along the line through the minima, with closed shells kept unpolarised. Lower electronic states were searched for at both minima's structures, and not at the other points. The points take a looser SCF tolerance than the default, which moved a test's energy by under 0.2 meV. Where the carrier leaves its orbital on the defect, the difference of the two curves is extended as a straight line. Levels have Kumagai and Oba's correction (Phys. Rev. B 89, 195205), and count from that method's own band edges. The ions beyond the cell are added, as a second vibration that a point charge displaces, to the relaxation energies, Huang–Rhys factors, light, barriers and cross-sections. Cross-sections follow Alkauskas, Yan and Van de Walle (Phys. Rev. B 90, 075202), on each method's anharmonic curves. All take HSE06's electron–phonon coupling with the bands within 26 meV of the edge, uncorrected for the cell's charge, and a point charge's Sommerfeld factor at HSE06's harmonic mean mass. That analysis is by our own code. There is no spin–orbit coupling, dispersion term, vibrational entropy or narrowing of the gap by vibrations.", "lab_check": {"result": "This kind missed most of the marks that were set before it was compared with measurements. Only its levels passed. The figures are HSE06's, mostly for Si, Ge and GaN, and no gate oxide or silicon nitride was checked.", "levels": "Passed in HSE06 and DD-r²SCAN, and missed in the other two. 55 of 57 were found, and missed by 0.13 eV on average (10% of the gap), and by up to 0.67. DD-r²SCAN's missed by 0.13, HISS's by 0.18 and r²SCAN's by 0.28. Differences within a host missed by 0.14 eV, which is 90% of their mean size, though those over 0.2 eV had the right sign in 93% of pairs. The only three in oxides (Ga₂O₃ and ZnO) were all about 0.4 eV too shallow (34 to 71% of their depth). HSE06's gaps of GaN and AlN are 8% too narrow, and the other hybrids' 5 to 16% too wide. Oxides' gaps may be further off.", "relaxation_energies": "Missed. 20 were too large by 0.17 eV on average (53% of the measured mean), as an offset and not a factor, and the other hybrids' were larger still. In GaN about 0.07 eV of that comes from how the measured ones are defined. Changes within a host were good to 28%, and those over 0.1 eV had the right sign in 96% of pairs. Ten phonon energies were 37% too low, largely as they leave out the ions beyond the cell.", "light": "Missed. All 16 energies were too low, by 0.45 eV on average (17%; DD-r²SCAN's missed by 12% and HISS's by 11%) and by up to 1.3 in ZnO, though changes over 0.2 eV within a host all had the right sign. Ten widths in GaN were within 11% on average, but their order was unreliable.", "cross_sections": "Missed badly. 30 of 44 got a value. The 16 that release under three times their relaxation energy were off by a median factor of 10, and by up to 10⁵. The other 14 were off by a median factor of about 6,000, and by up to 10¹⁰ or more, nearly all too low, as were all 7 at attractive centres.", "barriers": "Missed. The cross-sections' own had a value for only 11, which missed by 0.02 eV on average, or as much as their size. Of the 16 classical barriers on the curves, 8 were under 0.1 eV, and the rest were 0.12 to 2.3 eV. So a high barrier or a small cross-section here doesn't show that the real capture is slow."}, "known_error": "A random sample, of 69 levels of 25 defects, was repeated in HSE06 in a cell about twice as large, at one k-point. In gaps over 2 eV the levels moved by 0.3% of the gap on average, the relaxation energies by 1.5% of their mean and the barriers by 5% of theirs. In narrower gaps those were 1.3%, 7% and 27%, the last mostly in a few cases. Cross-sections typically moved under twofold, but at worst by over 10⁵ (in Ge). By the later, fuller set of those repeats, about one in nine distances between the minima, and one in seven Huang–Rhys factors, moved by 10% or more. Searching 26 crossings in all coordinates changed their barriers by about 20% of their mean, and lowered 5 by over 0.1 eV. In a small cell, VASP's HSE06 repeated 172 sums of the two relaxation energies to 0.3% of their mean in the wider gaps, and to 0.5% in the narrower. In one more it ended in another electronic state, and was 55% higher. A barrier that rests on an extended curve is rough. Searching 61 defects again, with three times the random moves, found a lower state at 7 of their 183 stable charges (4%).", "definitions": "Q is the mass-weighted distance along the straight line from the higher charge's minimum (x = 0) to the lower's (x = 1). A charge's relaxation energy is its energy at the other's structure above its own minimum. Its phonon energy is from the cell's curvature along Q about that minimum, and its Huang–Rhys factor counts the phonons in its relaxation. A barrier on the curves is the least classical energy at which the two states meet, with the carrier at its band's edge. Tunnelling or a crossing off the line can make a real activation energy far lower, and a repulsive centre's field adds to it. Marcus's is (released − λ)²/4λ, for the mean relaxation energy λ, where the two are within twofold. A capture is inverted if it releases more than the final charge's relaxation energy. Light's energies are vertical ones, between the level and that band's edge. They're given where they lie in the gap and both charges keep the carrier on the defect, and don't show that it glows. A width is at half height, for a Gaussian. It takes one vibration along the line for all those in the cell, and so is narrower than they would give wherever soft and stiff ones both take part. A cross-section is for direct capture by many phonons alone, into one final structure, and is the coefficient over √(3kT/m), with the density-of-states mass. It leaves out capture through excited or hydrogen-like states, other vibrations, Auger capture and light, so a real one can be far larger. The carrier is taken to be in its band, though many oxides trap holes by themselves. A host's atom between the sites, with an empty site beside it, has sometimes just swung aside by about 1 Å, with its bonds whole. A small v is a vacancy.", "notes_with_values_in_HSE06_unless_they_name_another_method": ["Some of these results are doubtful; see the notes after them."], "band_gap_eV": {"HSE06": 3.14, "DD-r²SCAN": 3.5, "HISS": 3.68, "r²SCAN": 2.61}, "level_above_valence_band_eV": {"HSE06": 0.22, "DD-r²SCAN": 0.4, "HISS": 0.5, "r²SCAN": -0.07}, "distance_between_the_minima_u½Å": {"HSE06": 2.37, "DD-r²SCAN": 2.36, "HISS": 2.41, "r²SCAN": 2.32}, "longest_move_of_an_atom_Å": {"HSE06": 0.27, "DD-r²SCAN": 0.27, "HISS": 0.28, "r²SCAN": 0.27}, "part_of_each_relaxation_energy_from_ions_beyond_the_cell_eV": 0.09, "states": [{"charge": 2, "net_spin_μB": 1, "structure_in_HSE06": "One F lies 0.66 Å from a 4-fold site of C, with 2 Si at 1.83 to 1.87 Å. One Si lies on a 4-fold site of C, with 4 Si at 2.16 to 2.21 Å. Those two atoms are 3.05 Å apart.", "relaxation_energy_eV": {"HSE06": 0.5, "DD-r²SCAN": 0.55, "HISS": 0.71, "r²SCAN": 0.35}, "phonon_energy_meV": {"HSE06": 31, "DD-r²SCAN": 32, "HISS": 33, "r²SCAN": 30}, "Huang_Rhys_factor": {"HSE06": 14.0, "DD-r²SCAN": 15.0, "HISS": 19.0, "r²SCAN": 9.6}}, {"charge": 1, "net_spin_μB": 0, "structure_in_HSE06": "One F lies 0.88 Å from a 4-fold site of C, with 2 Si at 1.79 to 1.81 Å. One Si lies on a 4-fold site of C, with 4 Si at 2.17 to 2.22 Å. Those two atoms are 2.98 Å apart. Of the host's other atoms, these have drawn together: Si–Si from 3.08 to 2.53 Å.", "relaxation_energy_eV": {"HSE06": 0.95, "DD-r²SCAN": 0.97, "HISS": 1.07, "r²SCAN": 0.89}, "phonon_energy_meV": {"HSE06": 44, "DD-r²SCAN": 44, "HISS": 46, "r²SCAN": 43}, "Huang_Rhys_factor": {"HSE06": 20.0, "DD-r²SCAN": 21.0, "HISS": 22.0, "r²SCAN": 19.0}}], "electron_capture": {"reaction": "F_C–Si_C(+2) + e⁻ → F_C–Si_C(+1)", "centre": "attractive", "energy_released_eV": {"HSE06": 2.92, "DD-r²SCAN": 3.11, "HISS": 3.18, "r²SCAN": 2.68}, "barrier_rests_on_an_extended_curve_in": "HSE06 and DD-r²SCAN", "barrier_on_the_curves_eV": {"HSE06": "over 2.5", "DD-r²SCAN": "over 2.5", "HISS": "not found, as too few points count", "r²SCAN": "not found, as the level stops moving"}, "Marcus's_barrier_eV": {"HSE06": 1.66, "DD-r²SCAN": 1.81, "HISS": 1.47}, "emitted_light_eV": {"HSE06": 1.97, "DD-r²SCAN": 2.13, "HISS": 2.11, "r²SCAN": 1.79}, "its_width_at_0_K_eV": {"HSE06": 0.43, "DD-r²SCAN": 0.43, "HISS": 0.45, "r²SCAN": 0.42}, "doubts_on_the_cross_section": "In HSE06 the capture releases over three times its relaxation energy, where one vibration gives far too little, and other routes usually take over. An attractive centre often captures much faster through its hydrogen-like states.", "direct_multiphonon_cross_section_at_300_K_cm²": {"HSE06": "under 1e-24", "DD-r²SCAN": "under 1e-24"}, "in_HSE06": {"coupling_eV_per_u½Å": 0.16, "coupling_taken_at": "F_C–Si_C(+2)", "Sommerfeld_factor_at_300_K": 19.0}}, "hole_capture": {"reaction": "F_C–Si_C(+1) + h⁺ → F_C–Si_C(+2)", "centre": "repulsive", "energy_released_eV": {"HSE06": 0.22, "DD-r²SCAN": 0.4, "HISS": 0.5, "r²SCAN": -0.07}, "barrier_rests_on_an_extended_curve_in": "HSE06, DD-r²SCAN and HISS", "barrier_on_the_curves_eV": {"DD-r²SCAN": 0.07, "HISS": 0.06}, "Marcus's_barrier_eV": {"HSE06": 0.09, "DD-r²SCAN": 0.04, "HISS": 0.04}, "absorbed_light_that_frees_the_carrier_eV": {"HSE06": 1.17, "DD-r²SCAN": 1.37, "HISS": 1.57, "r²SCAN": 0.82}, "direct_multiphonon_cross_section_at_300_K_cm²": {"HSE06": 2.4e-19, "DD-r²SCAN": 1.7e-18, "HISS": 2.8e-18, "r²SCAN": 1.7e-21}, "its_range_among_the_hybrids_in_decades": 1.1, "in_HSE06": {"coupling_eV_per_u½Å": 0.022, "coupling_taken_at": "F_C–Si_C(+2)", "Sommerfeld_factor_at_300_K": 0.0028, "coefficient_at_300_K_cm³_per_s": 2.2e-12, "cross_section_cm²": {"150 K": 5.6e-21, "450 K": 1.4e-18}, "its_activation_energy_near_300_K_eV": 0.13}}, "agreement_between_methods": {"the_level_lies": {"in the gap's lower half": "HSE06, DD-r²SCAN and HISS", "outside the gap": "r²SCAN"}, "the_lower_barrier_on_the_curves_is": {"the hole's": "HSE06 and DD-r²SCAN"}, "the_electron's_capture_is": {"inverted": "HSE06, DD-r²SCAN, HISS and r²SCAN"}, "the_hole's_capture_is": {"not inverted": "HSE06, DD-r²SCAN, HISS and r²SCAN"}, "range_of_λ_among_the_hybrids_as_percent_of_its_mean": 21}, "atoms_in_HSE06": {"orbital_that_takes_the_carrier": "By Löwdin's projections at x = 0.5 and one k-point, which can make like atoms differ, it has 26% on Si6 (mostly p) and 22% on Si8 (mostly p), and 8% on the half of the atoms that is furthest from the defect.", "bonds_and_near_distances_that_change_most_Å_from_+2_to_+1": ["Si8–Si6 3.022 → 2.528", "Si8–C1 1.861 → 1.956", "Si3–F1 1.873 → 1.805", "Si6–Si1 2.166 → 2.217", "Si6–C3 1.827 → 1.877", "Si6–C2 1.826 → 1.873"], "columns": "atom | place at x = 0, in Å from the defect's middle | move to x = 1, in Å | moments at x = 0 and 1, in μB", "nearest_atoms": ["F1 | 0.52 1.42 -0.18 | -0.17 0.05 -0.14 | 0.06 0.00", "Si1 | -0.52 -1.42 0.18 | 0.10 0.06 0.04 | 0.03 0.00", "Si2 | -0.82 2.12 0.86 | -0.03 0.01 -0.01 | 0.01 0.00", "Si3 | 0.89 1.14 -1.99 | -0.02 0.01 -0.02 | 0.01 0.00", "Si4 | -2.34 -0.55 0.93 | 0.03 -0.01 -0.02 | 0.00 0.00", "Si5 | -0.58 -1.56 -1.98 | 0.00 0.01 0.04 | 0.00 0.00", "Si6 | 1.31 -0.66 1.05 | 0.10 0.25 -0.03 | 0.26 0.00", "Si7 | -0.56 -3.51 0.92 | 0.01 0.04 -0.01 | 0.02 0.00", "Si8 | 2.71 2.02 0.96 | -0.12 -0.19 0.00 | 0.19 0.00", "C1 | 2.46 3.70 0.21 | -0.02 -0.07 0.01 | 0.01 0.00", "C2 | 2.63 -1.59 0.21 | 0.00 0.02 0.01 | 0.04 0.00", "C3 | 1.02 -0.68 2.86 | 0.00 0.02 -0.01 | 0.04 0.00", "C4 | 0.99 -4.26 0.21 | 0.00 0.01 0.00 | 0.00 0.00"]}, "curves_in_HSE06": {"columns": "x | Q in u½Å | the cell's energy in eV above its own minimum, of F_C–Si_C(+2) | of F_C–Si_C(+1). Brackets mark a point that the curve leaves out, as one charge's electrons are changing their state there or before it, and a dash one that wasn't obtained.", "points": ["-2.37 | -5.61 | 2.697 | –", "-1.76 | -4.17 | 1.432 | (3.347)", "-1.04 | -2.46 | 0.545 | 2.287", "-0.47 | -1.10 | 0.125 | 1.511", "0.00 | 0.00 | 0.000 | 0.862", "0.25 | 0.59 | 0.040 | 0.538", "0.50 | 1.18 | 0.160 | 0.264", "0.75 | 1.78 | (0.325) | 0.073", "1.00 | 2.37 | (0.409) | 0.000", "1.36 | 3.21 | (0.622) | 0.186", "1.62 | 3.84 | (1.075) | 0.639", "1.89 | 4.46 | (1.881) | 1.446", "2.13 | 5.05 | (3.095) | 2.657"]}, "host_crystal": {"primitive_cell_Å": ["3.0779 0.0000 0.0000", "-1.5390 2.6655 0.0000", "0.0000 0.0000 10.0772"], "supercell_matrix": [[0, 4, 0], [2, -1, -1], [-5, -2, 0]], "nearest_image_Å": 12.3, "means_over_directions_in_r²SCAN": {"optical_permittivity": 6.64, "static_permittivity": 10.0, "mean_longitudinal_optical_phonon_meV": 121}, "masses_of_one_band_and_valley_in_HSE06": {"electron": {"density_of_states": 0.35, "harmonic_mean": 0.34}, "hole": {"density_of_states": 1.6, "harmonic_mean": 0.68}}}, "notes_on_the_results": {"notes_with_values_in_HSE06_unless_they_name_another_method": ["F_C–Si_C(+2) is never the lowest charge (a negative U), by at least 0.31 eV: +3 and +1 are equal at 0.53 eV from the valence band's edge.", "When the lowest F_C–Si_C(+1) was given a hole, it relaxed to a state 0.23 eV above the lowest F_C–Si_C(+2).", "In HSE06, DD-r²SCAN and HISS the carrier changes its orbital on the defect between the minima. The curves keep to one orbital, so barriers beyond that change are less sure.", "In r²SCAN the level lies outside the gap, so one of the two charges would give up its carrier to a band.", "In r²SCAN the level stops moving along the line before it reaches the conduction band. An excited state, which an extended curve may follow, or other motions could still take it there, so this doesn't show that electrons are captured slowly."]}, "run_times": ["HSE06 relaxation and search for lower electronic states in our DFT code, 4 runs (160 atoms): 25 to 40 s each on one H100.", "HSE06 in our DFT code: both charges' relaxations, the points of both curves, and the searches for lower electronic states (160 atoms): 217 s on one H100.", "HSE06 relaxation of the perfect supercell, and band edges in the primitive cell, in our DFT code (160 atoms): 17 s on one H200.", "HSE06 electron–phonon couplings with the band edges in our DFT code (160 atoms): 151 s on one H100.", "DD-r²SCAN in our DFT code: both charges' relaxations, the points of both curves, and the searches for lower electronic states (160 atoms): 353 s on one H100.", "DD-r²SCAN relaxation of the perfect supercell, and band edges in the primitive cell, in our DFT code (160 atoms): 17 s on one H200.", "HISS in our DFT code: both charges' relaxations, the points of both curves, and the searches for lower electronic states (160 atoms): 290 s on one H100.", "HISS relaxation of the perfect supercell, and band edges in the primitive cell, in our DFT code (160 atoms): 24 s on one H200.", "r²SCAN in our DFT code: both charges' relaxations, the points of both curves, and the searches for lower electronic states (160 atoms): 1,556 s on 32 vCPUs (AMD EPYC 9755).", "r²SCAN relaxation of the perfect supercell, and band edges in the primitive cell, in our DFT code (160 atoms): 28 s on 32 vCPUs (AMD EPYC)."]}